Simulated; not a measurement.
{"formula": "Y4AgSe3", "space_group": "Cmmm", "property": "optical response and colour of a metal", "method": {"name": "r²SCAN", "program": "dft", "known_error": "In our tests on 21 metals, its reflectance near 633 nm missed the measured one by 4 percentage points in the median, but by 19 to 28 in copper, TiN and AuAl₂, and in an earlier test by 38 in VN."}, "notes": ["The spectrum is that of independent particles, without local fields or spin–orbit coupling. The free electrons' damping isn't calculated, but taken as 0.1 eV. The transitions between bands are smeared by 0.1 eV, and their lifetimes, which would smooth peaks and dips, are left out.", "A reflectance is a flat surface's at normal incidence, and the colour is that of its mirror reflection in daylight. They and ε are means over polarisations. The film is free-standing and has that mean ε, and the sunlight is AM1.5G. The sphere is far smaller than the wavelength, and a value for a range is a mean over photon energy.", "The lowest plasmon is taken as the first energy at which ε₁ rises through zero with an ε₂ under 2, or under 5 if that zero is sharp. The strongest peak of energy loss can lie far higher. Over 8 eV ε₁ often grazes zero, so the plasmon can be many eV wide, and another zero could have counted. Its energy hasn't been tested against measurement."], "values": {"unscreened_plasma_energy_of_free_electrons_eV": 3.13, "least_unscreened_plasma_energy_over_polarisations_eV": 2.9, "polarisation_of_plasmon_and_onset": "along a", "lowest_plasmon_eV": 12.5, "interband_onset_eV": null, "reflectance_percent": {"450 nm": 30, "550 nm": 45, "633 nm": 46, "650 nm": 45}, "permittivity_at_633_nm": {"ε1": -0.88, "ε2": 11}, "interband_ε2": {"0.5 eV": 37, "0.75 eV": 27, "1 eV": 26, "1.25 eV": 17, "1.5 eV": 12, "2 eV": 10, "3 eV": 5.0, "5 eV": 6.4}, "plasmonic_quality_−ε1/ε2_at_633_nm": 0.08, "colour_CIELAB": {"L*": 72, "a*": -4, "b*": 16, "C*": 16}, "sunlight_absorbed_by_an_opaque_piece_percent": 51, "daylight_through_a_10_nm_film_percent": 45, "width_of_hyperbolic_range_eV": 0.0, "absorption_of_a_small_sphere_in_water_um2_per_um3": {"400 to 700 nm": 30, "700 to 1350 nm": 9.8}, "mean_interband_ε2_from_800_to_2500_nm": 23}, "structure": {"cell": {"a": 8.353, "b": 11.659, "c": 4.038}, "sites": [["Ag", "2a", 0, 0, 0], ["Y", "4h", 0.2487, 0, 0.5], ["Y", "4i", 0, 0.2498, 0], ["Se", "2b", 0.5, 0, 0], ["Se", "4f", 0.25, 0.25, 0.5]], "relaxed_in": "r²SCAN", "starting_structure": "a calculated one from the Alexandria database"}, "ground_state": {"method": "r²SCAN", "program": "dft", "energy_above_hull_meV_per_atom": 31, "magnetic_order": "none"}, "notes_on_the_results": {"notes": ["The DFT code found the electrons' ground state again for the spectrum, with its own PAW datasets, at the structure that an earlier build had relaxed. The spectrum's ε₁ includes, at each photon energy, the part from the empty bands above those that are summed, and from the atoms' cores where their datasets allow that.", "The free electrons' plasma energy is 3.13 eV (3.5 along a, 2.9 along b and 3.0 along c). The plasmon is given for light polarised along a, where the crystal conducts best. That polarisation's ε₁ first rises through zero at 1.85 eV, but with an ε₂ of 9.9 that is too damped to count as a plasmon. The lowest zero that is sharp, or has little loss, is the plasmon at 12.50 eV.", "Up to 8 eV, the mean ε₂ of the transitions between bands has a local peak of 7.4 at 6.5 eV. For light polarised along a, the ε₂ of the transitions between bands is already over 1 at 0.3 eV, the lowest energy that is looked at, so no onset is given. A clear window, in which it stays under 1 just above the plasmon, is looked for only where the plasmon lies under 5 eV.", "At 633 nm, depending on the polarisation, it reflects 43% along a, 47% along b and 47% along c, a contrast of 4 points.", "Between 0.5 and 5 eV, a small sphere of it in water absorbs with its most prominent peak at 2.60 eV, where its cross-section for each volume is 38 μm² per μm³ and ε is −0.92 + 5.0i for the polarisation that absorbs most. The sphere's plasmon needs ε₁ near −3.5 and a small ε₂.", "From 0.62 eV to 1.13 eV, ε₁ is negative for one polarisation and positive for another, and that is the widest of several such stretches. But to count as hyperbolic it has to be larger in size than ε₂ in both, and no such range is 0.05 eV wide. Within that stretch it comes nearest at 0.86 eV, where ε is −12 + 22i along a, 6.9 + 26i along b and −5.6 + 39i along c.", "ε₁ only grazes zero at the plasmon of 12.50 eV, so a small change in ε₁ would remove that crossing. At energies just above the plasmon it stays under 0.05, and it turns negative again at 13.19 eV. Its widest positive stretch after that is from 15.44 eV to the spectrum's end, at 21.93 eV."]}, "run_times": {"this_property": ["r²SCAN single point with independent-particle optics (8 atoms, 324 k-points, 75 empty bands, k·p interpolation between the k-points): 57 s on 16 vCPUs (Intel Xeon)."]}}